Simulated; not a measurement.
{"formula": "TaNbPtAu", "space_group": "P4mm", "property": "relaxed structure and formation energy", "method": {"name": "r²SCAN", "program": "our DFT code", "known_error": "On alloys and other crystals with few anions or none in our tests, it missed measured formation enthalpies by 0.05 eV per atom and volumes by 1.5% on average. Its competing phases and elements may have used any of our builds. Put on one zero, their energies agreed within 0.13 meV per atom in nine of ten, but about one magnetic run in fifty ended in another state."}, "notes": ["A learned potential took the relaxation's first steps, and DFT finished it. No distortion of lower symmetry was looked for, except any that an order of spins or orbitals brings, so the crystal may be unstable against one.", "The values with spin–orbit coupling rest on a further run, with no atom moved. All the others leave it out. In our tests on six compounds, our DFT code and VASP differed by 0.01 eV per atom on average in the coupling's effect on the formation energy.", "The hull is built from a list of measured and predicted phases of these elements, in the same method. Most of those were relaxed by a learned potential and then loosely by DFT, which in a few left the potential's cell as it was.", "In our tests the cohesive energies of 22 transition metals missed by 0.4 eV per atom on average, and a compound carries its elements' errors in proportion.", "The states at the Fermi level are averaged over about 0.1 eV.", "The formation energy is relative to bcc Ta, bcc Nb, fcc Pt and fcc Au.", "Our list of phases has no other structure of this formula, so none was compared."], "caution": "Some of these results are doubtful; see the notes after them.", "structure": {"cell": {"a": 3.375, "c": 6.035}, "sites": [["Ta", "1a", 0, 0, 0], ["Nb", "1b", 0.5, 0.5, 0.2867], ["Pt", "1b", 0.5, 0.5, 0.7866], ["Au", "1a", 0, 0, 0.523]], "relaxed_in": "r²SCAN", "before_relaxation": {"source": "a calculated one from the Alexandria database", "space_group": "P4mm", "cell": {"a": 3.399, "c": 6.068}, "sites": [["Ta", "1a", 0, 0, 0], ["Nb", "1b", 0.5, 0.5, 0.2833], ["Pt", "1b", 0.5, 0.5, 0.7869], ["Au", "1a", 0, 0, 0.5221]]}}, "values": {"formation_energy_eV_per_atom": -0.373, "energy_above_hull_meV_per_atom": 73, "cohesive_energy_eV_per_atom": 6.25, "band_gap_eV": 0.0, "states_at_fermi_level_per_eV_per_atom": 1.03, "unenhanced_sommerfeld_coefficient_mJ_per_K2_per_mol_of_atoms": 2.42, "density_g_per_cm3": 16.08, "volume_Å3_per_atom": 17.19, "magnetic_order": "none", "formation_energy_with_spin_orbit_eV_per_atom": -0.389, "band_gap_with_spin_orbit_eV": 0.0, "states_at_fermi_level_with_spin_orbit_per_eV_per_atom": 0.9, "dimensions_of_bonding": 3, "is_polar": true, "nearest_neighbours_Å": {"Ta–Pt": 2.71, "Nb–Au": 2.78}, "neighbours": {"Ta": "4 Pt at 2.71 Å, 2 Au at 2.88 and 3.16 Å, 4 Nb at 2.95 Å and 4 Ta at 3.38 Å", "Nb": "4 Au at 2.78 Å, 4 Ta at 2.95 Å, 2 Pt at 3.02 Å and 4 Nb at 3.38 Å", "Pt": "4 Ta at 2.71 Å, 4 Au at 2.87 Å and 2 Nb at 3.02 Å", "Au": "4 Nb at 2.78 Å, 4 Pt at 2.87 Å and 2 Ta at 2.88 and 3.16 Å"}, "shortest_distances_of_other_pairs_Å": {"Pt–Pt": 3.38, "Au–Au": 3.38}, "lowest_mixture_of_other_formulas": [{"formula": "NbAu2", "space_group": "P6/mmm", "share_of_atoms": 0.375, "formation_energy_eV_per_atom": -0.168, "structure_is_from": "the Materials Project"}, {"formula": "TaNb2Pt3", "space_group": "Pmma", "share_of_atoms": 0.375, "formation_energy_eV_per_atom": -0.717, "structure_is_from": "OQMD"}, {"formula": "Ta3Pt", "space_group": "Pm-3n", "share_of_atoms": 0.25, "formation_energy_eV_per_atom": -0.46, "structure_is_by_analogy": true}], "energy_above_that_mixture_meV_per_atom": 73}, "notes_on_the_results": {"notes": ["In a separate calculation of its elastic constants at 0 K, a strain lowered the structure's energy, so it came out mechanically unstable. These values are for it undistorted.", "Weak moments appear on a coarse mesh of k-points, but not on the finest."]}, "run_times": {"relaxation_and_ground_state": ["The learned potential PET-MAD, first guess at the structure, which DFT may not use (4 atoms): 11 s on 4 vCPUs (AMD EPYC).", "Our DFT code, r²SCAN single point, 15 runs: from 7 s (4 atoms, 486 k-points, light settings) to 81 s (8 atoms, 256 k-points, spin-polarised, light settings) on 4 vCPUs (Intel Xeon), summing to 6.5 min.", "Our DFT code, r²SCAN relaxation (4 atoms, 512 k-points, spin-polarised, 5 steps): 32 s on 4 vCPUs (Intel Xeon).", "Our DFT code, r²SCAN relaxation, 2 runs (4 atoms, 3,072 k-points, spin-polarised, 5 steps): 24 to 30 s each on 16 vCPUs (AMD EPYC).", "Our DFT code, r²SCAN single point with band energies (4 atoms, 640 k-points, bands at 288 k-points): 22 s on 4 vCPUs (Intel Xeon).", "Our DFT code, r²SCAN single point with density of states (4 atoms, 2,000 k-points): 23 s on 4 vCPUs (Intel Xeon).", "Our DFT code, r²SCAN+SOC single point with density of states (4 atoms, 2,000 k-points): 27 s on 16 vCPUs (Intel Xeon).", "Together these used 53 vCPU-minutes."]}}